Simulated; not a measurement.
{"title": "First ligand exchange, on amorphous SiO₂ with 4.1 OH per nm²: SiMeCl₃ binds at O–H and loses Cl as HCl", "sort": "first ligand exchange", "process": "Steps of this sort occur in a precursor's half-cycle of atomic layer deposition. These molecules and this surface are one of many combinations that were calculated for comparison, and need not be a working process.", "equation": "O–H* + SiMeCl₃ → O–SiMeCl₂* + HCl", "notation": "A star marks what is bound to the surface. Me is methyl.", "surface": "amorphous SiO₂ with 4.1 OH per nm²", "molecules": ["SiMeCl₃, trichloro(methyl)silane", "HCl, hydrogen chloride"], "series": [{"series": "on several surfaces: SiMeCl₃ binds at X–H and loses Cl as HCl", "what_changes": "the surface", "here": "amorphous SiO₂ with 4.1 OH per nm²"}, {"series": "on amorphous SiO₂ with 4.1 OH per nm²: SiMeL₃ binds at O–H and loses L as HL", "what_changes": "the ligand L", "here": "Cl"}, {"series": "on amorphous SiO₂ with 4.1 OH per nm²: a precursor of Si binds at O–H and loses Cl as HCl", "what_changes": "the rest of the precursor", "here": "SiMeCl₃"}, {"series": "on amorphous SiO₂ with 4.1 OH per nm²: SiMeCl₃ binds at O–H and loses L as HL", "what_changes": "which ligand L reacts", "here": "Cl"}, {"series": "on amorphous SiO₂ with 4.1 OH per nm²: SiMeCl₃ loses one Cl after another, the first as it arrives from the gas", "what_changes": "the number of ligands already lost", "here": 0}], "method": {"slab": "The slab was cut from a glass that the learned potential PET-MAD-S 1.6 quenched from the melt, and that r²SCAN+rVV10 relaxed to zero stress. Its lower part is held, and the cut bonds there are capped with H or OH. That potential chose which silanols to condense, and annealed the top, and r²SCAN+rVV10 then chose among several forms. This is one patch of 1.5 nm² of one glass, whose sites differ from each other and from other patches'. It has strained small rings, and hollows about 5 Å deep. For this record DFT relaxed all but the 34 held atoms of the slab's 101 (Si₂₉H₁₂O₆₀), in a periodic cell of 12.05 by 12.04 Å at 91° (1.45 nm²) that is 27.5 Å high. Any DFT that went into making the slab beforehand, as for its lattice constants, was done in our DFT code, another plane-wave PAW code.", "dft": "Plane-wave PAW DFT in VASP 6.6.1, with a cutoff of 500 eV, the Γ point alone, Gaussian smearing of 0.01 eV and a dipole correction. Each gas is one molecule in a box, at the same cutoff. The PAW datasets are VASP's C_GW_new, Cl_h, H_GW, O_GW_new and Si, whose projectors are applied in real space on slabs. Structures were converged on r²SCAN+rVV10's own forces, to 0.03 eV/Å unless a doubt says otherwise, by our optimiser, in which a learned potential only chooses the next point. Each energy is then a single point from a fresh start, with its total moment held at a whole number. Where a closed shell on a slab had orbitals that polarise easily, or a narrow gap, a start with opposed moments was tried too, and a triplet if that won, if the gap was narrow or, in r²SCAN+rVV10, if one atom had filled and empty levels close together. A molecule with a small gap was tried at other total moments. Other methods began from r²SCAN+rVV10's moments, and on a slab kept an open shell's total. The lowest state is given, and that search can miss a lower one. The values in HSE06-D3(BJ), rev-vdW-DF2 and RPBE are such single points on r²SCAN+rVV10's structures, and not those methods' own minima or saddles. RPBE has no dispersion term, so can put a state that dispersion binds, as it does a large adsorbed molecule, far too high. Short launches in RPBE start each run, seed its spins, and print the charges of r²SCAN+rVV10's orbitals, which they then hold still. Their energies and forces, of which VASP can warn, aren't used.", "search": "Paths were searched with the potential PET-MAD (PET-MAD-S 1.6, learned from r²SCAN without spin), with D3(BJ) added. From 14 choices of reacting atoms it relaxed 222 poses with the bonds half made, tried to climb from 34 of them to saddles, and drove the bonds from 20 other starts, and found 29 paths, repeats included. The choices were of these sorts: at an OH bonded to one Si, with that group's own hydrogen; at an OH bonded to one Si, whose proton is passed on by an OH bonded to one Si. A second learned potential made 192 further searches for saddles and relaxed 200 poses of the adsorbed gas. 8 of the lowest paths were then tried in DFT. The record gives one that runs downhill from the gas if there is one, and otherwise the lowest, preferring those without side reactions. Each saddle has a negative curvature in DFT, and was followed down on both sides. A lower path, or another reaction altogether, may exist. Any barrier between the gas and the path's start wasn't searched for in DFT.", "clusters": "A value “on a cluster” is the slab's in HSE06-D3(BJ), plus the named method's less HSE06-D3(BJ)'s on CH11Cl3O2Si3, which is cut from each structure around the reacting atoms, with H on its 6 cut bonds. A gas is its own cluster. Those runs are PySCF's, all-electron and scalar-relativistic (X2C), with density fitting and no counterpoise correction. The functionals are in x2c-TZVPPall with added diffuse functions, and the VV10 and rVV10 terms are evaluated on densities that were converged without them. CCSD(T) is on restricted Hartree–Fock orbitals in x2c-TZVPPall, with a frozen core, and without the empty natural orbitals that MP2 and HSE06 hardly fill. MP2 adds those orbitals and the step to x2c-QZVPPall with diffuse functions, without extrapolating. Whatever the cluster leaves out, such as most of a molecule's binding by dispersion, stays the hybrid's. As a test of the cut, the change from r²SCAN+rVV10 to HSE06-D3(BJ) in the barrier differs by 0.10 eV between cluster and slab, or 8% of that value. In six other cases, ωB97M-V's values on a cluster lay a mean 0.07 eV (6%) from its values on the whole slab in our DFT code, mostly binding more, and 0.19 eV (25%) for one adsorption.", "zero_point_terms": "They are harmonic, from the vibrations of 14 atoms at and around the reacting bonds, with all the others held. Each is for r²SCAN+rVV10's own states, and needn't suit a method whose value is between others. DFT's are from central differences of 0.03 Å, which soften the turning of an X–H, so that a free H₂'s or HF's reads up to about 200i cm⁻¹. "}, "known_errors": ["This sort of step missed our check against measurements. Against 4 measured apparent activation energies, of silanes with silica's OH and of water with Al–CH₃, with zero-point terms added, r²SCAN+rVV10 was off by 0.27 eV on average (31% of their mean size), and too low in 2. On the same structures the error was 0.26 eV (30%) in HSE06-D3(BJ), 0.28 eV (33%) in rev-vdW-DF2, 0.48 eV (56%) in RPBE. Of 5 differences over 0.3 eV between those cases, r²SCAN+rVV10 had the right sign in 3, and was off by 0.45 eV (55%) on average. One reference was measured in supercritical CO₂, and one is our slope through two measured rates. No barrier of a metal precursor, or on a nitride, was checked. As a rough test of energies, one molecule's ligand exchanges in r²SCAN+rVV10 released this share of a whole cycle's measured heat, which includes the film's condensation: 72% for Al₂O₃. These checks, and any counts of repeated searches, are from calculations in our DFT code, another code. On our DFT code's structures for 81 cases, VASP's barriers and energies differed from that code's by a mean 0.016 eV in r²SCAN+rVV10 (1.4% of their mean size), by 0.009 eV or less in HSE06-D3(BJ) and RPBE (under 1%), and by 0.031 eV in rev-vdW-DF2 (3%). In the 38 quickest of 64 cases that were repeated whole, r²SCAN+rVV10's values differed by a median 0.013 eV (1%). But three of those searches ended with another path or site, and had values up to fourfold, or 1.5 eV, apart.", "In 97 random steps of this kind, searched with one potential, a second search with twice the tries found a path more than 0.1 eV lower, or one with no barrier, in 16, where barriers averaged 0.9 eV. Three slower ones hadn't ended, and neither search can find a mechanism that wasn't among its routes.", "In our DFT code, a finer k-mesh moved barriers and reaction energies by under 0.01 eV on average (under 1%), and by 0.17 eV at most.", "Energies are electronic ones, extrapolated to no smearing, with no zero-point, thermal or entropy terms and no spin–orbit coupling. They hold for this slab and coverage, and the slab's size wasn't varied for this case."], "reacting_bonds": {"site_and_mechanism": "at an OH bonded to one Si, whose proton is passed on by an OH bonded to one Si", "bonds_to_form": ["H97–Cl107", "Si102–O98", "H99–O96"], "bonds_to_break": ["O96–H97", "Si102–Cl107", "O98–H99"]}, "outcome": "One saddle was found on the path.", "values": [{"quantity": "barrier", "definition": "The energy of the saddle less that of the adsorbed complex. The path itself starts 0.35 eV above the latter, and no barrier between those two was calculated.", "eV": {"r²SCAN+rVV10": 1.17, "CCSD(T) on a cluster": 1.38, "HSE06-D3(BJ)": 1.35, "rev-vdW-DF2": 1.19, "RPBE": 1.21, "ωB97M-V on a cluster": 1.32}, "agreement": "The slab's 3 methods with dispersion span 0.18 eV, or 15% of r²SCAN+rVV10's value.", "zero_point_term_to_add_eV": {"r²SCAN+rVV10": -0.01}}, {"quantity": "saddle's energy from the gas", "definition": "The energy of the saddle less that of the reactants apart. It's negative where the saddle lies below the gas's level.", "eV": {"r²SCAN+rVV10": 0.46, "CCSD(T) on a cluster": 0.56, "HSE06-D3(BJ)": 0.48, "rev-vdW-DF2": 0.49, "RPBE": 1.41, "ωB97M-V on a cluster": 0.48}, "agreement": "The slab's 3 methods with dispersion agree on the sign, and span 0.03 eV, or 7% of r²SCAN+rVV10's value. RPBE, without dispersion, has the same sign as r²SCAN+rVV10.", "zero_point_term_to_add_eV": {"r²SCAN+rVV10": 0.0}}, {"quantity": "reverse barrier", "definition": "The energy of the saddle less that of the path's end.", "eV": {"r²SCAN+rVV10": 1.16, "CCSD(T) on a cluster": 1.32, "HSE06-D3(BJ)": 1.2, "rev-vdW-DF2": 1.1, "RPBE": 1.34, "ωB97M-V on a cluster": 1.21}, "agreement": "The slab's 3 methods with dispersion span 0.10 eV, or 9% of r²SCAN+rVV10's value.", "zero_point_term_to_add_eV": {"r²SCAN+rVV10": 0.07}}, {"quantity": "largest rise", "definition": "Each method's own largest rise from one state to a later one, between the reactants and the products, among the states that it calculated. In r²SCAN+rVV10 it's from the adsorbed complex to the saddle.", "eV": {"r²SCAN+rVV10": 1.17, "CCSD(T) on a cluster": 1.38, "HSE06-D3(BJ)": 1.35, "rev-vdW-DF2": 1.19, "RPBE": 1.41, "ωB97M-V on a cluster": 1.32}, "agreement": "The slab's 3 methods with dispersion span 0.18 eV, or 15% of r²SCAN+rVV10's value.", "zero_point_term_to_add_eV": {"r²SCAN+rVV10": -0.01}}, {"quantity": "adsorption energy", "definition": "The energy of the adsorbed complex less that of the reactants apart. It's negative where the gas binds, before it reacts. Places near the reacting sites were searched, and DFT also began from the lowest pose of a separate search over the whole face.", "eV": {"r²SCAN+rVV10": -0.71, "CCSD(T) on a cluster": -0.82, "HSE06-D3(BJ)": -0.87, "rev-vdW-DF2": -0.7, "RPBE": 0.21, "ωB97M-V on a cluster": -0.84}, "agreement": "The slab's 3 methods with dispersion agree on the sign, and span 0.17 eV, or 24% of r²SCAN+rVV10's value. RPBE, without dispersion, has the opposite sign to r²SCAN+rVV10.", "zero_point_term_to_add_eV": {"r²SCAN+rVV10": 0.01}}, {"quantity": "reaction energy", "definition": "The energy of the products apart less that of the reactants apart. It's negative where the step releases energy. The surface after was relaxed from this path's end, and may not be in its lowest form.", "eV": {"r²SCAN+rVV10": -0.34, "CCSD(T) on a cluster": -0.48, "HSE06-D3(BJ)": -0.38, "rev-vdW-DF2": -0.29, "RPBE": 0.0, "ωB97M-V on a cluster": -0.44}, "agreement": "The slab's 3 methods with dispersion agree on the sign, and span 0.09 eV, or 26% of r²SCAN+rVV10's value.", "zero_point_term_to_add_eV": {"r²SCAN+rVV10": -0.12}}, {"quantity": "reaction energy to the lowest product found", "definition": "The same equation's energy, to the lowest product of a separate search over sites and conformers, which a learned potential proposed and DFT relaxed. No path to that product was calculated. This case's series take this value. Its route or site, before it relaxed: at an OH bonded to one Si, with that group's own hydrogen. In it O92 is bonded to Si102 and Si71; Si102 is bonded to O92, C103, Cl107 and Cl109.", "eV": {"r²SCAN+rVV10": -0.64, "HSE06-D3(BJ)": -0.71, "rev-vdW-DF2": -0.59, "RPBE": -0.08}, "agreement": "The slab's 3 methods with dispersion agree on the sign, and span 0.12 eV, or 19% of r²SCAN+rVV10's value. RPBE, without dispersion, has the same sign as r²SCAN+rVV10."}, {"quantity": "reaction energy before anything leaves", "definition": "The energy of the path's end less that of the reactants apart.", "eV": {"r²SCAN+rVV10": -0.7, "CCSD(T) on a cluster": -0.76, "HSE06-D3(BJ)": -0.72, "rev-vdW-DF2": -0.61, "RPBE": 0.08, "ωB97M-V on a cluster": -0.73}, "agreement": "The slab's 3 methods with dispersion agree on the sign, and span 0.11 eV, or 16% of r²SCAN+rVV10's value. RPBE, without dispersion, has the opposite sign to r²SCAN+rVV10.", "zero_point_term_to_add_eV": {"r²SCAN+rVV10": -0.07}}, {"quantity": "desorption energy of what leaves", "definition": "The energy of the products apart less that of the path's end. It includes the surface's relaxation afterwards, and no barrier to it was searched for.", "eV": {"r²SCAN+rVV10": 0.37, "CCSD(T) on a cluster": 0.28, "HSE06-D3(BJ)": 0.34, "rev-vdW-DF2": 0.32, "RPBE": -0.08, "ωB97M-V on a cluster": 0.3}, "agreement": "The slab's 3 methods with dispersion agree on the sign, and span 0.05 eV, or 14% of r²SCAN+rVV10's value. RPBE, without dispersion, has the opposite sign to r²SCAN+rVV10.", "zero_point_term_to_add_eV": {"r²SCAN+rVV10": -0.06}}], "rate_constants": {"about": "log₁₀ of rates in s⁻¹ over one saddle at one site, by harmonic transition-state theory. Each takes its method's energies, and r²SCAN+rVV10's quantum vibrations of the atoms that the zero-point terms cover, with those under 50 cm⁻¹ raised to that. The spread is that of the methods with dispersion. It isn't the whole error, since tunnelling, other paths, anharmonic motion and the other atoms' entropy are left out. None is given where a barrier is too low for the theory, or from a molecule that the method binds by under 3kT. They haven't been checked against measurements, and aren't rates of growth or etching.", "tables": [{"of": "From the gas over the saddle. It's for a free site and an ideal gas at 1 Torr, and holds while adsorbed molecules mostly desorb again. None is given where they would mostly fill the site.", "rates": [{"celsius": 100, "log10_per_second": {"r²SCAN+rVV10": -6.8, "CCSD(T) on a cluster": -8.2, "HSE06-D3(BJ)": -7.1, "rev-vdW-DF2": -7.2, "RPBE": -19.7, "ωB97M-V on a cluster": -7.1}, "spread_in_decades": 1.4}, {"celsius": 200, "log10_per_second": {"r²SCAN+rVV10": -5.4, "CCSD(T) on a cluster": -6.5, "HSE06-D3(BJ)": -5.6, "rev-vdW-DF2": -5.7, "RPBE": -15.6, "ωB97M-V on a cluster": -5.6}, "spread_in_decades": 1.1}, {"celsius": 300, "log10_per_second": {"r²SCAN+rVV10": -4.5, "CCSD(T) on a cluster": -5.4, "HSE06-D3(BJ)": -4.7, "rev-vdW-DF2": -4.7, "RPBE": -12.9, "ωB97M-V on a cluster": -4.6}, "spread_in_decades": 0.9}, {"celsius": 400, "log10_per_second": {"r²SCAN+rVV10": -3.8, "CCSD(T) on a cluster": -4.6, "HSE06-D3(BJ)": -4.0, "rev-vdW-DF2": -4.0, "RPBE": -10.9, "ωB97M-V on a cluster": -3.9}, "spread_in_decades": 0.8}]}, {"of": "From the adsorbed complex over the saddle. The molecule can desorb instead, so this doesn't rank gases by how readily they react.", "rates": [{"celsius": 100, "log10_per_second": {"r²SCAN+rVV10": -4.3, "CCSD(T) on a cluster": -7.2, "HSE06-D3(BJ)": -6.7, "rev-vdW-DF2": -4.6, "RPBE": null, "ωB97M-V on a cluster": -6.3}, "spread_in_decades": 2.9}, {"celsius": 200, "log10_per_second": {"r²SCAN+rVV10": -1.1, "CCSD(T) on a cluster": -3.3, "HSE06-D3(BJ)": -2.9, "rev-vdW-DF2": -1.3, "RPBE": null, "ωB97M-V on a cluster": -2.6}, "spread_in_decades": 2.2}, {"celsius": 300, "log10_per_second": {"r²SCAN+rVV10": 1.0, "CCSD(T) on a cluster": -0.8, "HSE06-D3(BJ)": -0.5, "rev-vdW-DF2": 0.9, "RPBE": null, "ωB97M-V on a cluster": -0.2}, "spread_in_decades": 1.8}, {"celsius": 400, "log10_per_second": {"r²SCAN+rVV10": 2.5, "CCSD(T) on a cluster": 0.9, "HSE06-D3(BJ)": 1.2, "rev-vdW-DF2": 2.4, "RPBE": null, "ωB97M-V on a cluster": 1.4}, "spread_in_decades": 1.6}]}, {"of": "Backwards from the path's end over the saddle. The molecule can desorb instead, so this doesn't rank gases by how readily they react.", "rates": [{"celsius": 100, "log10_per_second": {"r²SCAN+rVV10": -5.1, "CCSD(T) on a cluster": -7.2, "HSE06-D3(BJ)": -5.6, "rev-vdW-DF2": -4.2, "RPBE": null, "ωB97M-V on a cluster": -5.7}, "spread_in_decades": 3.0}, {"celsius": 200, "log10_per_second": {"r²SCAN+rVV10": -1.7, "CCSD(T) on a cluster": -3.3, "HSE06-D3(BJ)": -2.1, "rev-vdW-DF2": -0.9, "RPBE": null, "ωB97M-V on a cluster": -2.2}, "spread_in_decades": 2.4}, {"celsius": 300, "log10_per_second": {"r²SCAN+rVV10": 0.6, "CCSD(T) on a cluster": -0.8, "HSE06-D3(BJ)": 0.2, "rev-vdW-DF2": 1.2, "RPBE": null, "ωB97M-V on a cluster": 0.2}, "spread_in_decades": 2.0}, {"celsius": 400, "log10_per_second": {"r²SCAN+rVV10": 2.2, "CCSD(T) on a cluster": 1.0, "HSE06-D3(BJ)": 1.9, "rev-vdW-DF2": 2.6, "RPBE": null, "ωB97M-V on a cluster": 1.8}, "spread_in_decades": 1.6}]}]}, "notes": ["HSE06-D3(BJ)'s exact exchange is on VASP's coarser grid (PRECFOCK = Fast). "], "states": {"about": "All of these are r²SCAN+rVV10's, unless a key names another method. An atom's number is its place in the cell, and a bonded neighbour is any atom within about 1.3 times the sum of the covalent radii, which at a saddle can be a mere contact. Energies count from the surface before the step, with any arriving gas far away. An imaginary wavenumber is from DFT's curvature along a direction that the optimiser's model gave, so its size is roughly a lower limit. Stiff vibrations are the harmonic ones above 1300 cm⁻¹, of the atoms around the reacting bonds alone. A slab's gap and edges are those of the whole thin slab at its k-points, surface states and underside included, so they aren't the material's own. Where a molecule has no bound empty level, its LUMO is a state of its box. The dipole is the whole cell's, and is positive where its positive end is on top. Bader's charges are from VASP's smooth valence density, in basins that critic2 found, and in tests lay up to 0.23 e from those of our DFT code (about 6% of Si's, and 10% of H's). ", "in_order": [{"state": "the surface before the step", "is": "a minimum", "lengths_Å": {"H99–O96": 1.68, "O96–H97": 0.97, "O98–H99": 0.98}, "stiff_vibrations_per_cm": [3447, 3608], "bonded_neighbours_Å": {"O96": "H97 0.97, Si72 1.63", "H97": "O96 0.97", "O98": "H99 0.98, Si74 1.59", "H99": "O98 0.98"}, "bader_charges_e": {"O96": -1.48, "H97": 0.69, "O98": -1.51, "H99": 0.71}, "gap_eV": {"r²SCAN+rVV10": 6.2, "HSE06-D3(BJ)": 7.32}, "band_edges_from_the_vacuum_eV": {"r²SCAN+rVV10": {"highest_filled": -8.14, "lowest_empty": -1.94}, "HSE06-D3(BJ)": {"highest_filled": -9.09, "lowest_empty": -1.78}}, "dipole_e_Å": -0.5}, {"state": "the arriving gas", "is": "a molecule of SiCH₃Cl₃", "lengths_Å": {"Si102–Cl107": 2.04}, "stiff_vibrations_per_cm": [1437, 1438, 3035, 3127, 3128], "bonded_neighbours_Å": {"Si102": "C103 1.84, Cl108 2.04, Cl109 2.04, Cl107 2.04", "Cl107": "Si102 2.04"}, "bader_charges_e": {"Si102": 2.86, "Cl107": -0.75}, "homo_lumo_gap_eV": {"r²SCAN+rVV10": 7.51, "HSE06-D3(BJ)": 8.06}}, {"state": "the adsorbed complex", "is": "a minimum off the path, the lowest that was found with the gas whole, which may lie at another site", "energy_eV": -0.71, "lengths_Å": {"Si102–Cl107": 2.07, "Cl107–H101": 2.41, "Cl107–O92": 3.31}, "stiff_vibrations_per_cm": [1421, 1427, 3032, 3123, 3130, 3372, 3559], "bonded_neighbours_Å": {"O92": "H93 0.96, Si71 1.62", "H101": "O100 0.97", "Si102": "C103 1.83, Cl108 2.03, Cl109 2.04, Cl107 2.07", "Cl107": "Si102 2.07"}, "bader_charges_e": {"O92": -1.44, "H101": 0.67, "Si102": 2.84, "Cl107": -0.74, "sum over the atoms from the gas": 0.04}, "gap_eV": {"r²SCAN+rVV10": 6.29, "HSE06-D3(BJ)": 7.28}, "dipole_e_Å": -0.31}, {"state": "the path's start", "is": "a minimum", "energy_eV": -0.36, "lengths_Å": {"H97–Cl107": 3.03, "Si102–O98": 3.53, "H99–O96": 1.68, "O96–H97": 0.97, "Si102–Cl107": 2.07, "O98–H99": 0.98}}, {"state": "the saddle", "is": "a saddle", "energy_eV": 0.46, "lengths_Å": {"H97–Cl107": 2.54, "Si102–O98": 1.92, "H99–O96": 1.45, "O96–H97": 0.98, "Si102–Cl107": 2.31, "O98–H99": 1.04}, "angles_deg": {"O96–H97–Cl107": 121, "Si102–Cl107–H97": 97, "Cl107–Si102–O98": 80, "H99–O98–Si102": 113, "H97–O96–H99": 102, "O98–H99–O96": 169}, "stiff_vibrations_per_cm": [1403, 1434, 1437, 2421, 3031, 3119, 3142, 3464], "bonded_neighbours_Å": {"O96": "H97 0.98, Si72 1.64", "H97": "O96 0.98", "O98": "H99 1.04, Si74 1.65, Si102 1.92", "H99": "O98 1.04", "Si102": "C103 1.87, O98 1.92, Cl109 2.05, Cl108 2.13, Cl107 2.31", "Cl107": "Si102 2.31"}, "bader_charges_e": {"O96": -1.49, "H97": 0.71, "O98": -1.56, "H99": 0.71, "Si102": 2.85, "Cl107": -0.75}, "gap_eV": {"r²SCAN+rVV10": 5.13, "HSE06-D3(BJ)": 5.95}, "dipole_e_Å": -0.8}, {"state": "the path's end", "is": "a minimum", "energy_eV": -0.7, "lengths_Å": {"H97–Cl107": 1.33, "Si102–O98": 1.65, "H99–O96": 0.97, "O96–H97": 1.7, "Si102–Cl107": 3.96, "O98–H99": 1.74}, "stiff_vibrations_per_cm": [1435, 1438, 2300, 3029, 3115, 3129, 3547], "bonded_neighbours_Å": {"O96": "H99 0.97, Si72 1.63", "H97": "Cl107 1.33", "O98": "Si74 1.63, Si102 1.65", "H99": "O96 0.97", "Si102": "O98 1.65, C103 1.83, Cl109 2.04, Cl108 2.04", "Cl107": "H97 1.33"}, "bader_charges_e": {"O96": -1.48, "H97": 0.43, "O98": -1.62, "H99": 0.69, "Si102": 2.95, "Cl107": -0.45}, "gap_eV": {"r²SCAN+rVV10": 6.38, "HSE06-D3(BJ)": 7.3}, "dipole_e_Å": -0.4}, {"state": "the surface after the step", "is": "a minimum", "lengths_Å": {"Si102–O98": 1.64, "H99–O96": 0.97, "O98–H99": 1.74}, "stiff_vibrations_per_cm": [1433, 1438, 3028, 3113, 3126, 3572], "bonded_neighbours_Å": {"O96": "H99 0.97, Si72 1.62", "O98": "Si74 1.63, Si102 1.64", "H99": "O96 0.97", "Si102": "O98 1.64, C103 1.83, Cl108 2.04, Cl109 2.04"}, "bader_charges_e": {"O96": -1.54, "O98": -1.62, "H99": 0.73, "Si102": 2.95}, "gap_eV": {"r²SCAN+rVV10": 6.25, "HSE06-D3(BJ)": 7.34}, "band_edges_from_the_vacuum_eV": {"r²SCAN+rVV10": {"highest_filled": -8.06, "lowest_empty": -1.82}, "HSE06-D3(BJ)": {"highest_filled": -8.97, "lowest_empty": -1.63}}, "dipole_e_Å": -0.42}, {"state": "the leaving gas", "is": "a molecule of HCl", "lengths_Å": {"H97–Cl107": 1.28}, "stiff_vibrations_per_cm": [2974], "bonded_neighbours_Å": {"H97": "Cl107 1.28", "Cl107": "H97 1.28"}, "bader_charges_e": {"H97": 0.28, "Cl107": -0.28}, "homo_lumo_gap_eV": {"r²SCAN+rVV10": 7.8, "HSE06-D3(BJ)": 8.31}}]}, "structures": {"about": "Positions in Å of the reacting groups and the atoms that hold them, with the vacuum along +z. The slab is periodic in its plane, so two bonded atoms may be printed a cell apart. The minima and saddles are r²SCAN+rVV10's."}, "run_times": ["search for the step's paths with the learned potential PET-MAD and D3(BJ) (109 atoms): 6,188 s on 16 vCPUs (AMD EPYC).", "first guesses at the step's saddles with the learned potential PET-MAD and D3(BJ) (109 atoms): 489 s on 16 vCPUs (AMD EPYC).", "searches for saddles and their ends with a learned potential, and not DFT, 3 runs (109 atoms): 54 to 263 s each on one shared H100.", "relaxations with a learned potential, and not DFT, 2 runs (107 to 109 atoms): 37 to 48 s each on one shared H100.", "checks of the proposed structures with the learned potential PET-MAD and D3(BJ), 2 runs (109 atoms): 49 to 325 s each on 8 vCPUs (AMD EPYC).", "search for the lowest product with the learned potential PET-MAD and D3(BJ) (109 atoms): 599 s on 16 vCPUs (AMD EPYC).", "single points of a molecule or a capped cluster in HSE06-D3(BJ), ωB97M-V, r²SCAN+rVV10, in a triple-zeta basis, in PySCF, 7 runs (2 to 20 atoms): 11 to 309 s each on 8 vCPUs (AMD EPYC, Intel Xeon).", "CCSD(T) of a molecule or a capped cluster in a triple-zeta basis, with MP2 in a quadruple-zeta one, in PySCF, 3 runs (2 to 12 atoms): 9 to 48 s each on 8 vCPUs (AMD EPYC, Intel Xeon).", "CCSD(T) of a molecule or a capped cluster in a triple-zeta basis, with MP2 in a quadruple-zeta one, in PySCF, 4 runs (18 to 20 atoms): 819 to 982 s each on 16 vCPUs (AMD EPYC, Intel Xeon)."]}